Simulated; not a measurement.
{"formula": "MnAl6", "space_group": "Cmcm", "property": "shifts of the vibrations at Γ with pressure", "method": {"name": "harmonic modes at Γ, from force constants by displacements in r²SCAN, in cells with 2% less and more volume, with the shape and atoms relaxed, in the same magnetic order", "program": "The DFT code, with our own scripts for the modes and their slopes", "known_error": "In our only test on a metal, Sb, the slope was nearly twice the measured one, while in 14 insulators without moments, half of 62 measured slopes, all under 10 cm⁻¹ per GPa, were met within 0.4."}, "notes": ["A Grüneisen parameter is −d ln ν/d ln V, and a slope is that times the frequency over the bulk modulus, both at zero pressure and 0 K.", "In our tests, two codes' Grüneisen parameters differed by up to 0.15 for lines above 170 cm⁻¹, and mostly by up to 0.4 for those from 90 to 150, and none under 90 was compared. For a line near 90 cm⁻¹ that pressure softens fast, they were −5.9 and −4.4.", "The k-points can move a metal's low modes far: in our tests a denser mesh raised one by half in one metal, and made a large imaginary one real in another.", "The remaining notes are on the crystal's structure and ground state.", "r²SCAN can give a metal moments that are too large, or that the real one lacks, and can choose the wrong order."], "caution": "Some of these results are doubtful; see the notes after them.", "values": {"highest_mode_slope_cm-1_per_GPa": 6.0, "highest_mode_gruneisen_parameter": 1.21, "least_gruneisen_parameter_of_modes_from_50_cm-1": null, "modes": [{"frequency_cm-1": 88, "symmetry": "B2g", "allowed_in": "Raman", "gruneisen_parameter": 1.8, "slope_cm-1_per_GPa": 1.7, "kinetic_energy_and_motion": "Al 100%"}, {"frequency_cm-1": 110, "symmetry": "B1g", "allowed_in": "Raman", "gruneisen_parameter": 2.2, "slope_cm-1_per_GPa": 2.6, "kinetic_energy_and_motion": "Al 95%"}, {"frequency_cm-1": 125, "symmetry": "B1u", "allowed_in": "infrared", "gruneisen_parameter": 1.8, "slope_cm-1_per_GPa": 2.4, "kinetic_energy_and_motion": "Al 94%"}, {"frequency_cm-1": 129, "symmetry": "Au", "allowed_in": "neither Raman nor infrared", "gruneisen_parameter": 1.7, "slope_cm-1_per_GPa": 2.5, "kinetic_energy_and_motion": "Al 100%"}, {"frequency_cm-1": 135, "symmetry": "B3g", "allowed_in": "Raman", "gruneisen_parameter": 2.5, "slope_cm-1_per_GPa": 3.6, "kinetic_energy_and_motion": "Al 99%"}, {"frequency_cm-1": 151, "symmetry": "Ag", "allowed_in": "Raman", "gruneisen_parameter": 1.9, "slope_cm-1_per_GPa": 3.1, "kinetic_energy_and_motion": "Al 63%, Mn 37%"}, {"frequency_cm-1": 167, "symmetry": "B1g", "allowed_in": "Raman", "gruneisen_parameter": 1.8, "slope_cm-1_per_GPa": 3.3, "kinetic_energy_and_motion": "Al 96%"}, {"frequency_cm-1": 176, "symmetry": "B3u", "allowed_in": "infrared", "gruneisen_parameter": 1.97, "slope_cm-1_per_GPa": 3.8, "kinetic_energy_and_motion": "Al 72%, Mn 28%"}, {"frequency_cm-1": 193, "symmetry": "B1g", "allowed_in": "Raman", "gruneisen_parameter": 1.59, "slope_cm-1_per_GPa": 3.4, "kinetic_energy_and_motion": "Al 55%, Mn 45%"}, {"frequency_cm-1": 196, "symmetry": "B2g", "allowed_in": "Raman", "gruneisen_parameter": 1.91, "slope_cm-1_per_GPa": 4.1, "kinetic_energy_and_motion": "Al 100%"}, {"frequency_cm-1": 204, "symmetry": "B1u", "allowed_in": "infrared", "gruneisen_parameter": 1.83, "slope_cm-1_per_GPa": 4.1, "kinetic_energy_and_motion": "Al 87%"}, {"frequency_cm-1": 215, "symmetry": "B3g", "allowed_in": "Raman", "gruneisen_parameter": 2.06, "slope_cm-1_per_GPa": 4.9, "kinetic_energy_and_motion": "Al 93%"}, {"frequency_cm-1": 220, "symmetry": "Au", "allowed_in": "neither Raman nor infrared", "gruneisen_parameter": 1.9, "slope_cm-1_per_GPa": 4.6, "kinetic_energy_and_motion": "Al 100%"}, {"frequency_cm-1": 227, "symmetry": "B3u", "allowed_in": "infrared", "gruneisen_parameter": 1.64, "slope_cm-1_per_GPa": 4.1, "kinetic_energy_and_motion": "Al 84%, Mn 16%"}, {"frequency_cm-1": 235, "symmetry": "B2u", "allowed_in": "infrared", "gruneisen_parameter": 1.85, "slope_cm-1_per_GPa": 4.8, "kinetic_energy_and_motion": "Al 89%"}, {"frequency_cm-1": 244, "symmetry": "B1u", "allowed_in": "infrared", "gruneisen_parameter": 1.69, "slope_cm-1_per_GPa": 4.5, "kinetic_energy_and_motion": "Al 61%, Mn 39%"}, {"frequency_cm-1": 248, "symmetry": "B1g", "allowed_in": "Raman", "gruneisen_parameter": 1.51, "slope_cm-1_per_GPa": 4.1, "kinetic_energy_and_motion": "Al 70%, Mn 30%"}, {"frequency_cm-1": 252, "symmetry": "Ag", "allowed_in": "Raman", "gruneisen_parameter": 1.44, "slope_cm-1_per_GPa": 4.0, "kinetic_energy_and_motion": "Al 100%"}, {"frequency_cm-1": 254, "symmetry": "B2u", "allowed_in": "infrared", "gruneisen_parameter": null, "slope_cm-1_per_GPa": null, "kinetic_energy_and_motion": "Al 85%, Mn 15%"}, {"frequency_cm-1": 270, "symmetry": "B3g", "allowed_in": "Raman", "gruneisen_parameter": 1.72, "slope_cm-1_per_GPa": 5.1, "kinetic_energy_and_motion": "Mn 88%"}, {"frequency_cm-1": 272, "symmetry": "Ag", "allowed_in": "Raman", "gruneisen_parameter": 1.46, "slope_cm-1_per_GPa": 4.4, "kinetic_energy_and_motion": "Al 63%, Mn 37%"}, {"frequency_cm-1": 279, "symmetry": "B2g", "allowed_in": "Raman", "gruneisen_parameter": 1.83, "slope_cm-1_per_GPa": 5.6, "kinetic_energy_and_motion": "Al 100%"}, {"frequency_cm-1": 281, "symmetry": "B2u", "allowed_in": "infrared", "gruneisen_parameter": 1.68, "slope_cm-1_per_GPa": 5.2, "kinetic_energy_and_motion": "Al 90%"}, {"frequency_cm-1": 287, "symmetry": "B1g", "allowed_in": "Raman", "gruneisen_parameter": 1.67, "slope_cm-1_per_GPa": 5.2, "kinetic_energy_and_motion": "Al 98%"}, {"frequency_cm-1": 294, "symmetry": "B2g", "allowed_in": "Raman", "gruneisen_parameter": 2.01, "slope_cm-1_per_GPa": 6.5, "kinetic_energy_and_motion": "Al 100%"}, {"frequency_cm-1": 299, "symmetry": "B2u", "allowed_in": "infrared", "gruneisen_parameter": 1.51, "slope_cm-1_per_GPa": 5.0, "kinetic_energy_and_motion": "Al 87%"}, {"frequency_cm-1": 304, "symmetry": "B3u", "allowed_in": "infrared", "gruneisen_parameter": 1.31, "slope_cm-1_per_GPa": 4.4, "kinetic_energy_and_motion": "Al 71%, Mn 29%"}, {"frequency_cm-1": 308, "symmetry": "B1u", "allowed_in": "infrared", "gruneisen_parameter": 1.73, "slope_cm-1_per_GPa": 5.9, "kinetic_energy_and_motion": "Al 99%"}, {"frequency_cm-1": 319, "symmetry": "B2u", "allowed_in": "infrared", "gruneisen_parameter": 1.34, "slope_cm-1_per_GPa": 4.7, "kinetic_energy_and_motion": "Al 92%"}, {"frequency_cm-1": 319, "symmetry": "Au", "allowed_in": "neither Raman nor infrared", "gruneisen_parameter": 1.79, "slope_cm-1_per_GPa": 6.3, "kinetic_energy_and_motion": "Al 100%"}, {"frequency_cm-1": 331, "symmetry": "Ag", "allowed_in": "Raman", "gruneisen_parameter": 1.36, "slope_cm-1_per_GPa": 5.0, "kinetic_energy_and_motion": "Al 86%"}, {"frequency_cm-1": 334, "symmetry": "B3u", "allowed_in": "infrared", "gruneisen_parameter": 1.8, "slope_cm-1_per_GPa": 6.6, "kinetic_energy_and_motion": "Al 98%"}, {"frequency_cm-1": 349, "symmetry": "B1g", "allowed_in": "Raman", "gruneisen_parameter": 1.61, "slope_cm-1_per_GPa": 6.2, "kinetic_energy_and_motion": "Al 87%"}, {"frequency_cm-1": 351, "symmetry": "B1u", "allowed_in": "infrared", "gruneisen_parameter": 1.75, "slope_cm-1_per_GPa": 6.8, "kinetic_energy_and_motion": "Al 84%, Mn 16%"}, {"frequency_cm-1": 355, "symmetry": "B3g", "allowed_in": "Raman", "gruneisen_parameter": 1.48, "slope_cm-1_per_GPa": 5.8, "kinetic_energy_and_motion": "Al 99%"}, {"frequency_cm-1": 368, "symmetry": "B2u", "allowed_in": "infrared", "gruneisen_parameter": 1.31, "slope_cm-1_per_GPa": 5.3, "kinetic_energy_and_motion": "Al 82%, Mn 18%"}, {"frequency_cm-1": 378, "symmetry": "Ag", "allowed_in": "Raman", "gruneisen_parameter": 1.46, "slope_cm-1_per_GPa": 6.1, "kinetic_energy_and_motion": "Al 94%"}, {"frequency_cm-1": 427, "symmetry": "B3g", "allowed_in": "Raman", "gruneisen_parameter": 1.54, "slope_cm-1_per_GPa": 7.2, "kinetic_energy_and_motion": "Al 96%"}, {"frequency_cm-1": 449, "symmetry": "Ag", "allowed_in": "Raman", "gruneisen_parameter": 1.21, "slope_cm-1_per_GPa": 6.0, "kinetic_energy_and_motion": "Al 95%"}], "bulk_modulus_GPa": 91, "percent_change_of_axes_for_1_percent_of_volume": {"a": 0.29, "b": 0.32, "c": 0.39}}, "structure": {"cell": {"a": 7.502, "b": 6.427, "c": 8.816}, "sites": [["Mn", "4c", 0, 0.0382, 0.25], ["Al", "8e", 0.1748, 0, 0], ["Al", "8f", 0, 0.3582, 0.1001], ["Al", "8g", 0.1834, 0.711, 0.25]], "relaxed_in": "r²SCAN", "starting_structure": "a calculated one from the Materials Project"}, "ground_state": {"method": "r²SCAN", "program": "dft", "energy_above_hull_meV_per_atom": 16, "magnetic_order": "antiferromagnetic"}, "notes_on_the_results": {"notes": ["The line at 254 cm⁻¹ moves too unevenly on the two sides to have a single slope. Squeezing and stretching give Grüneisen parameters of 0.68 and 1.39. Any other figure for such a line is the mean of the two sides', and counts as no value.", "If it's really a metal, free electrons largely hide the infrared lines.", "A separate calculation of its harmonic spectrum, by frozen waves, found no imaginary mode at its own wavevectors."]}, "run_times": {"this_property": ["r²SCAN relaxation in a fixed cell, 6 runs (14 atoms, 500 k-points, spin-polarised): from 35 s (2 steps) to 52 s (4 steps) on 16 vCPUs (AMD EPYC), summing to 4.3 min.", "r²SCAN finite-difference Γ-point phonons with their ground state, 3 runs (14 atoms, 500 k-points, spin-polarised): 16 to 20 min each on 16 vCPUs (AMD EPYC), summing to 56 min.", "Together these used 16 vCPU-hours."]}}